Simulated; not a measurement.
{"formula": "FeAlTeO6", "space_group": "P-31c", "property": "band gap and magnetic moments under pressure", "method": {"name": "r²SCAN+U (U = 2.5 eV on Fe), from cells of slightly less and more volume with the shape and atoms relaxed, at 0 K", "program": "dft", "known_error": "In our tests of r²SCAN on nine mostly stiff crystals without moments, the gap's dE/d ln V was on average 1.0 eV from the measured one and its dE/dP 7 meV per GPa, though a soft crystal's error per GPa can be many times that, and those tests say nothing of a magnet's slopes."}, "notes": ["The slopes leave out spin–orbit coupling, which can change them.", "The remaining notes are on the crystal's structure and ground state.", "In our tests on oxides, the gap in r²SCAN with a U missed measured ones by 0.5 eV on average, and was about as often too wide as too narrow.", "r²SCAN+U can choose the wrong magnetic order, or give one to a crystal that really has none."], "values": {"gap_slope_with_pressure_meV_per_GPa": 20.0, "gap_slope_with_log_volume_eV": -3.76, "least_direct_gap_slope_with_log_volume_eV": -3.76, "log_moment_slope_with_log_volume": 0.0, "hydrostatic_bulk_modulus_GPa": 188}, "structure": {"cell": {"a": 4.926, "c": 8.771}, "sites": [["Fe", "2b", 0, 0, 0], ["Al", "2c", "1/3", "2/3", 0.25], ["Te", "2d", "2/3", "1/3", 0.25], ["O", "12i", 0.0036, 0.3493, 0.1323]], "relaxed_in": "r²SCAN+U (U = 2.5 eV on Fe)", "starting_structure": "a calculated one from the Alexandria database"}, "ground_state": {"method": "r²SCAN+U", "program": "dft", "energy_above_hull_meV_per_atom": 70, "band_gap_eV": 2.4, "band_gap_with_spin_orbit_eV": 2.4, "magnetic_order": "antiferromagnetic"}, "notes_on_the_results": {"notes": ["With 2% less and more volume (steps of 0.02 in ln V), and the shape and atoms relaxed, in the same magnetic order, the pressure changes by +3.94 and −3.60 GPa, which is a bulk modulus of 188 GPa. Each 1% of volume changes a by 0.25% and c by 0.49%.", "The r²SCAN+U gap changes by +74 meV when squeezed and by −77 meV when stretched, so dE/d ln V is −3.76 eV and dE/dP is 20.0 meV per GPa.", "The gap stays direct, so the least direct gap has nearly the same slope.", "The integral of the spin density's size, which is 0.55 μB per atom, changes by −0.01% when squeezed and by 0.00% when stretched, so d ln m/d ln V is 0.00."]}, "run_times": {"this_property": ["r²SCAN+U relaxation in a fixed cell, 5 runs (18 atoms, 320 k-points, spin-polarised): from 17 s (2 steps) to 50 s (4 steps) on 16 vCPUs, summing to 2.2 min.", "r²SCAN+U single point with band energies, 3 runs (18 atoms, 320 k-points, bands at 31 k-points, spin-polarised): 15 to 16 s each on 16 vCPUs, summing to 47 s.", "Together these used 47 vCPU-minutes."]}}